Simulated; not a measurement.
{"formula": "Co2MnGe", "space_group": "Fm-3m", "property": "relaxed structure and ground state", "method": {"name": "BEEF-vdW", "program": "VASP 6.6.1", "in_general": "The crystal is relaxed with density functional theory in VASP, a plane-wave PAW code, using BEEF-vdW, a nonlocal van der Waals functional that was trained on molecules, solids and surfaces, with spin. DFT starts from a learned potential's guess (PET-MAD or PET-OMat) where that lies near the starting structure, and from the starting structure too where the guess goes far. A few collinear magnetic orders are tried wherever a moment survives, and the relaxation keeps the starting symmetry unless such an order lowers it. All this is at 0 K, for perfectly ordered crystals, without zero-point energy, spin–orbit coupling or a Hubbard U. VASP gives the energies, forces and stresses, and our own optimiser moves the atoms and the cell, with the stress corrected for the finite cutoff."}, "structure": {"cell": {"a": 5.754}, "sites": [["Co", "8c", 0.25, 0.25, 0.25], ["Mn", "4a", 0, 0, 0], ["Ge", "4b", 0.5, 0.5, 0.5]], "relaxed_in": "BEEF-vdW", "starting_structure": "a calculated one from the Materials Project", "before_relaxation": {"space_group": "Fm-3m", "cell": {"a": 5.686}, "sites": [["Co", "8c", 0.25, 0.25, 0.25], ["Mn", "4a", 0, 0, 0], ["Ge", "4b", 0.5, 0.5, 0.5]]}}, "values": {"volume_Å3_per_atom": 11.91, "density_g_per_cm3": 8.56, "formation_energy_eV_per_atom": -0.245, "band_gap_eV": 0.0, "magnetic_order": "ferromagnetic", "net_spin_moment_μB_per_formula_unit": 5.01, "largest_atomic_spin_moment_μB": 3.05}, "notes_on_the_results": {"notes": ["Relaxed Co₂MnGe: space group Fm-3m, 4 atoms in the primitive cell, 11.91 Å³ per atom, 8.56 g/cm³", "Neighbours: Co has 4 Mn at 2.49 Å, 4 Ge at 2.49 Å and 6 Co at 2.88 Å. Mn has 8 Co at 2.49 Å and 6 Ge at 2.88 Å. Ge has 8 Co at 2.49 Å and 6 Mn at 2.88 Å.", "Formation energy: −0.245 eV per atom, from ferromagnetic hcp Co (space group P6_3/mmc), α-Mn (space group I-43m, taken as ferrimagnetic, unlike the real metal) and Ge (space group Fd-3m).", "Magnetism: ferromagnetic, with a net moment of 5.01 μB per formula unit (μ₀M = 1.225 T). The moments within atomic spheres, whose radii are about 0.4 of each atom's shortest bond and so grow with it, are Co 1.03, Mn 3.05, Ge −0.04 μB.", "This is the lowest state found from eight collinear starts. On the structure relaxed from parallel spins, rougher runs with fewer k-points give the states these energies in meV per Co or Mn atom, by the share of Mn–Mn pairs that are opposed: parallel, 0; half at 4.07 Å and 2/3 at 5.76 Å, +111; half at 4.07 Å and all at 5.76 Å, +139; 2/3 at 4.07 Å and none at 5.76 Å, +141. With each relaxed and with the full k-points, the best other state of this shape lies 139 meV per Co or Mn atom higher. One opposed order ends in a cell of another shape, which differs from this one by a strain of up to 10%, and lies 121 meV per Co or Mn atom above this state. That isn't a coupling of the spins, and isn't counted as one. An order that turns over less often, as with two layers up and two down, or unevenly, as with one spin in four, lies closer to parallel spins, at +111 meV per Co or Mn atom in the rougher runs, but isn't counted as the best other state. The list leaves out further states, from +167 up.", "Band gap (BEEF-vdW): none, so it is a metal. The density of states at the Fermi level, averaged over about 0.1 eV, is 0.32 per eV per atom. Its spin polarisation is 92%, in favour of the majority spin. It is on the verge of being a half-metal, and isn't counted as one: the minority spin has a gap of 0.62 eV, with the Fermi level within 0.05 eV of its lower edge."]}, "run_times": {"this_calculation": ["VASP, BEEF-vdW single point, 10 runs (spin-polarised): from 20 s (4 atoms, 5×5×5 k-mesh, light settings) to 6.8 min (8 atoms, 500 k-points) on 16 vCPUs (AMD EPYC), summing to 30 min.", "VASP, BEEF-vdW single point (16 atoms, 128 k-points, spin-polarised, light settings): 7.9 min on 32 vCPUs (AMD EPYC).", "The learned potential PET-OMat, finite-difference Hessian to precondition DFT's relaxation, 8 runs: from 10 s (4 atoms) to 14 s (8 atoms) on 4 vCPUs (AMD EPYC), summing to 1.7 min.", "VASP, BEEF-vdW relaxation, 8 runs (spin-polarised): from 83 s (4 atoms, 432 k-points, 2 steps) to 23 min (8 atoms, 216 k-points, 9 steps) on 16 vCPUs, summing to 98 min.", "VASP, BEEF-vdW single point with band energies (4 atoms, 13×13×13 k-mesh, bands at 107 k-points, spin-polarised): 2.2 min on 16 vCPUs (Intel Xeon).", "Together these used 39 vCPU-hours."]}}